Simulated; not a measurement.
{"material": "amorphous Hf₆₇Ti₂₃Nb₁₀ oxide", "family": "amorphous high-κ oxides", "design": {"base": "Hf", "second": "Ti", "second_percent": 23, "third": "Nb", "third_percent": 10, "fourth": null, "fourth_percent": 0, "nitrogen": 0}, "nominal_atomic_percent": {"Hf": 21.97, "Nb": 3.28, "O": 67.21, "Ti": 7.54}, "method": "One cell of this glass, which learned potentials quenched from the melt and DFT then relaxed. One cell's values scatter about the glass's. Springs kept the hot anions from pairing. So fast a quench leaves more disorder than a real glass has, and the composition may really crystallise or unmix. VASP then calculated the cells in r²SCAN+rVV10 at one k-point, without spin. A cell counts as relaxed if no force is over 0.15 eV/Å. A learned potential proposes how the ions follow a strain or a field, and directions in which it slides are pinned. That can leave one cell's modulus a fifth too high. The moduli are Voigt's averages, an upper bound. Neighbours are counted within 1.32 times the cation's usual distance to its three nearest anions, and their means are over the cations. The mean bond length averages each kind of bond's median. The formation energy is from the elements' crystals and molecules, whose runs had their own cutoff and k-meshes, with no correction. The electrons' responses are plain r²SCAN's. The spectrum is of independent electrons on a finer mesh, with the empty bands raised by HSE06's shift. Tauc's line is fitted where α is 30,000 to 200,000 per cm, and no gap is given where it ends well below the cells' lowest transitions. The index is at 633 nm, from ε∞ in a finite field, with that spectrum's dispersion.", "check_against_measurements": {"summary": "Against measurements on dense films and bulk glasses of oxides and oxynitrides, this method's mean error, and its root-mean-square error in a change, were: density 1% low and 5% (45 cases); Young's modulus 18% low and 21% (29 cases); index 1% high and 3% (34 cases); dielectric constant κ 3% low and 37% (76 cases); Tauc gap 13% low and 23% (31 cases, and 1 with no value). Over amorphous materials of all sorts, they were 1% high and 2% for 50 bond lengths, and 1% high and 13% for 53 coordination numbers. No formation energy or thermal conductivity was compared.", "properties": {"density": {"bar": "met", "least_change_taken_as_resolved": "12%"}, "Young's modulus": {"bar": "missed, with an error in a change of 21% (23% among films), against a bar of 11% and 64% for predicting no change", "least_change_taken_as_resolved": "26%"}, "refractive index": {"bar": "missed, with an error in a change of 4.1% among films, against a bar of 3.5% and 19% for predicting no change", "least_change_taken_as_resolved": "7%"}, "dielectric constant κ": {"bar": "missed, with an error in a change of 37% (45% among films), against a bar of 15% and 90% for predicting no change", "least_change_taken_as_resolved": "57%"}, "Tauc gap": {"bar": "missed, with an error in a change of 23%, against a bar of 9% and 39% for predicting no change", "least_change_taken_as_resolved": "26%"}, "mean bond length": {"bar": "missed, with an error in a change of 2.7% among films, against a bar of 2% and 22% for predicting no change", "least_change_taken_as_resolved": "4%"}, "mean coordination number": {"bar": "missed, with an error in a change of 13% (15% among films), against a bar of 10% and 69% for predicting no change", "least_change_taken_as_resolved": "17%"}}}, "atoms_in_the_cell": {"Hf": 22, "Nb": 4, "O": 68, "Ti": 7}, "density_g_per_cm3": 7.661, "youngs_modulus_gpa": 128.384, "mean_coordination": 6.333, "mean_bond_length_angstrom": 2.072, "formation_energy_ev_per_atom": -3.522, "static_dielectric_constant": 19.508, "refractive_index": 2.156, "tauc_gap_ev": 4.373, "bulk_modulus_gpa": 110.03, "shear_modulus_gpa": 49.169, "electronic_dielectric_constant": 4.474, "hse06_gap_between_levels_at_gamma_ev": 4.224, "failures": [], "structure_from_the_learned_potential": {"cubic_cell_side_angstrom": 10.788, "positions_angstrom": {"Hf": [[0.285, 6.707, 1.745], [9.915, 4.191, 9.259], [2.043, 4.723, 10.593], [9.558, 2.774, 6.178], [1.031, 8.241, 5.254], [3.942, 9.917, 5.543], [3.178, 7.165, 2.877], [5.97, 6.364, 0.185], [8.552, 0.724, 3.142], [6.241, 8.867, 3.202], [7.088, 10.759, 6.741], [10.583, 3.001, 2.109], [6.961, 3.146, 1.126], [8.372, 5.685, 3.389], [3.72, 1.453, 10.524], [0.001, 7.78, 9.308], [6.871, 3.222, 8.817], [0.848, 10.147, 1.437], [8.416, 8.567, 0.718], [3.976, 7.355, 8.394], [7.668, 7.779, 8.42], [4.259, 2.426, 6.491]], "Nb": [[5.072, 4.899, 3.318], [4.846, 1.55, 3.247], [1.286, 1.112, 4.434], [1.836, 5.047, 7.175]], "O": [[8.946, 4.482, 5.096], [2.754, 3.774, 6.292], [0.451, 8.55, 7.417], [9.121, 7.092, 2.118], [8.22, 9.628, 2.508], [5.207, 3.322, 2.18], [8.384, 4.137, 7.77], [2.747, 5.763, 8.829], [9.603, 6.402, 8.276], [1.847, 10.14, 6.005], [10.329, 9.526, 4.6], [7.607, 10.392, 0.175], [10.547, 8.577, 0.652], [3.314, 3.323, 0.02], [1.079, 7.174, 3.518], [7.175, 1.21, 8.474], [7.616, 7.551, 4.182], [0.806, 1.87, 6.276], [2.025, 8.334, 1.459], [4.346, 8.869, 2.017], [8.598, 2.725, 2.308], [6.644, 1.296, 2.524], [6.152, 4.434, 10.346], [0.008, 4.635, 6.791], [5.747, 8.797, 5.694], [5.163, 0.585, 6.53], [3.781, 1.246, 1.82], [3.222, 1.157, 4.857], [10.107, 2.408, 8.24], [8.454, 3.386, 10.364], [5.153, 7.175, 3.776], [3.625, 9.136, 7.486], [10.038, 1.683, 4.343], [9.876, 7.094, 5.438], [7.996, 1.684, 6.145], [1.444, 2.486, 3.221], [2.253, 10.767, 0.247], [9.14, 8.836, 9.442], [1.249, 3.822, 8.797], [7.654, 10.366, 4.715], [7.863, 6.926, 10.341], [3.433, 5.329, 3.947], [6.585, 7.937, 1.434], [4.189, 7.513, 10.489], [3.002, 8.414, 4.543], [5.429, 3.501, 7.552], [7.468, 6.601, 6.711], [8.437, 9.135, 6.826], [6.501, 5.248, 4.552], [4.582, 6.461, 6.654], [10.231, 0.776, 1.799], [5.07, 10.493, 3.841], [0.871, 0.257, 8.689], [4.952, 2.975, 4.61], [3.089, 1.718, 8.377], [4.618, 5.92, 1.716], [1.505, 10.464, 3.285], [1.841, 6.671, 6.363], [2.048, 5.689, 1.531], [0.198, 6.014, 10.391], [0.371, 3.494, 0.3], [5.862, 6.898, 8.904], [5.816, 1.887, 10.478], [7.126, 5.054, 1.961], [6.552, 9.523, 8.458], [2.012, 8.478, 9.39], [10.224, 4.919, 2.617], [4.65, 10.335, 10.286]], "Ti": [[3.533, 9.06, 0.441], [1.163, 1.922, 8.085], [5.898, 6.895, 5.568], [8.777, 8.8, 5.072], [9.152, 5.781, 6.485], [6.434, 0.061, 9.797], [1.789, 9.681, 7.908]]}}, "structure_relaxed_by_dft": {"cubic_cell_side_angstrom": 10.744, "positions_angstrom": {"Hf": [[0.273, 6.651, 1.725], [9.876, 4.198, 9.247], [2.057, 4.69, 10.557], [9.511, 2.801, 6.163], [1.046, 8.223, 5.238], [3.936, 9.882, 5.49], [3.152, 7.121, 2.859], [5.96, 6.325, 0.19], [8.472, 0.744, 3.082], [6.182, 8.807, 3.189], [7.073, 0.006, 6.741], [10.57, 2.977, 2.153], [6.905, 3.126, 1.103], [8.319, 5.668, 3.37], [3.708, 1.416, 10.429], [0.02, 7.791, 9.275], [6.848, 3.229, 8.748], [0.882, 10.077, 1.434], [8.387, 8.535, 0.731], [3.97, 7.34, 8.359], [7.666, 7.752, 8.387], [4.192, 2.38, 6.443]], "Nb": [[5.034, 4.871, 3.309], [4.745, 1.55, 3.225], [1.137, 0.924, 4.442], [1.84, 5.017, 7.163]], "O": [[8.942, 4.515, 5.077], [2.678, 3.709, 6.252], [0.496, 8.538, 7.393], [9.071, 7.061, 2.108], [8.202, 9.541, 2.578], [5.147, 3.308, 2.157], [8.356, 4.182, 7.741], [2.742, 5.746, 8.794], [9.57, 6.466, 8.224], [1.851, 10.124, 5.977], [10.356, 9.68, 4.65], [7.628, 10.408, 0.26], [10.511, 8.529, 0.656], [3.342, 3.297, 10.686], [1.039, 7.221, 3.475], [7.184, 1.208, 8.473], [7.601, 7.53, 4.181], [0.736, 1.809, 6.258], [2.032, 8.247, 1.387], [4.316, 8.806, 2.034], [8.573, 2.709, 2.235], [6.577, 1.311, 2.501], [6.109, 4.411, 10.279], [10.731, 4.625, 6.833], [5.734, 8.749, 5.602], [5.155, 0.571, 6.49], [3.727, 1.244, 1.77], [3.183, 1.113, 4.825], [10.03, 2.413, 8.229], [8.401, 3.387, 10.305], [5.15, 7.084, 3.736], [3.639, 9.117, 7.441], [9.927, 1.717, 4.312], [9.86, 7.149, 5.4], [7.929, 1.751, 6.172], [1.42, 2.344, 3.272], [2.244, 10.71, 0.206], [9.11, 8.844, 9.413], [1.259, 3.781, 8.774], [7.641, 10.415, 4.72], [7.871, 6.89, 10.305], [3.385, 5.293, 3.928], [6.551, 7.92, 1.409], [4.177, 7.456, 10.446], [3.017, 8.323, 4.561], [5.356, 3.453, 7.525], [7.451, 6.575, 6.685], [8.4, 9.104, 6.752], [6.491, 5.2, 4.545], [4.564, 6.435, 6.632], [10.226, 0.734, 1.849], [5.056, 10.452, 3.798], [0.793, 0.234, 8.682], [4.895, 2.984, 4.583], [3.045, 1.603, 8.305], [4.568, 5.881, 1.679], [1.635, 10.309, 3.246], [1.815, 6.622, 6.311], [2.014, 5.61, 1.568], [0.218, 5.988, 10.324], [0.384, 3.464, 0.326], [5.862, 6.896, 8.869], [5.793, 1.875, 10.421], [7.07, 5.043, 1.935], [6.558, 9.496, 8.447], [2.052, 8.458, 9.344], [10.176, 4.895, 2.631], [4.671, 10.274, 10.253]], "Ti": [[3.538, 9.0, 0.429], [1.093, 1.891, 8.066], [5.896, 6.847, 5.547], [8.759, 8.864, 4.988], [9.154, 5.813, 6.453], [6.459, 0.071, 9.797], [1.827, 9.688, 7.899]]}}, "run_times": ["melt and quench on the learned potential PET-MAD-S 1.6 (with VASP's single points, to correct its pressure), 6 runs (97 to 101 atoms): 5,639 to 9,476 s each on 4 vCPUs (AMD EPYC).", "r²SCAN+rVV10 relaxation in VASP, 6 runs (97 to 101 atoms): 445 to 1,941 s each on 16 vCPUs (AMD EPYC, Intel Xeon).", "r²SCAN response to a field in VASP, 4 runs (97 to 101 atoms): 1,677 to 4,551 s each on 16 vCPUs (AMD EPYC).", "r²SCAN response to a field in VASP (again, by damped steps, as the Born charges had missed their sum rule) (101 atoms): 4,746 s on 16 vCPUs (AMD EPYC).", "r²SCAN+rVV10 force constants in VASP, 4 runs (97 to 101 atoms): 799 to 1,204 s each on 16 vCPUs (AMD EPYC, Intel Xeon).", "r²SCAN+rVV10 elastic constants in VASP, 6 runs (97 to 101 atoms): 1,022 to 4,700 s each on 16 vCPUs (AMD EPYC, Intel Xeon).", "HSE06 levels in VASP, 4 runs (97 to 101 atoms): 208 to 401 s each on 16 vCPUs (AMD EPYC, Intel Xeon).", "r²SCAN optical spectrum in VASP, 4 runs (97 to 101 atoms): 762 to 1,279 s each on 16 vCPUs (AMD EPYC)."]}